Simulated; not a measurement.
{"material": "amorphous SiO₂/largely crystalline HfO₂ with an oxide layer of 75% Y and 25% Eu", "family": "dipole layers between amorphous silica and largely crystalline hafnia", "design": {"dopant": "Y", "codopant": "Eu", "share": 25}, "added_cations_1e14_per_cm2": {"Eu": 1.81, "Y": 5.44}, "method": "Learned potentials made this structure. NEP89 quenched the two films, and PET-MAD relaxed them, and then, with every mass set to 25 u, melted the middle of the stack at 5000 K, held it at 3200 K for 4.5 ps, cooled it to 1400 K in 9 ps and then to 100 K, and relaxed it. r²SCAN in VASP at 420 eV (PAW, Γ point, dipole correction) then relaxed it for up to 12 steps, towards 0.12 eV/Å. Atoms tagged 0 stayed where the potentials put them, and those tagged 2 moved as one body. A threshold shift is the vacuum step of a blank, which is the same stack with a layer of HfO₂, less this stack's. The learned potential is poor for open 4f shells, so it melted Y in place of Eu, and only the DFT relaxation tells the two apart. There Eu is trivalent, with its 4f electrons held in the core, so their levels are left out of the gap. Our DFT code has no PAW file of Eu, Gd or Yb with 4f in the core, so VASP calculated these cells. The undoped ones are our DFT code's.", "check_against_measurements": "This method missed its check: for six elements, differences between mean shifts were 0.32 V off, where 0.25 was allowed and predicting no change gives 0.44. That supports a large change's direction, and not its size. The other quantities are unchecked. No measured shift was compared for Eu. Measured with Y alone, in other stacks: −0.14 V for 0.1 nm of its oxide, and −0.22 V for 0.7 nm (Zheng et al., IEEE Transactions on Electron Devices, 2022).", "limits": "There is no silicon channel, gate metal or fixed charge, and the layer was put at the interface by hand. The potentials have no explicit long-range electrostatics. PET-MAD's energies favour large dipoles more than r²SCAN's do, so it probably exaggerates differences between layers. The slab's free faces can set its gap. The melt's height is fixed by an assumed volume for each oxide, which the added thickness mostly repeats.", "note": "This is one small glass. Its step scatters from glass to glass by 0.6 to 1.2 V, depending on the layer, so only the mean of many is a prediction. A state's shares are of its weight inside VASP's PAW spheres, and another division would give other shares.", "zero_of_the_shifts": "The blank only adds HfO₂ to HfO₂, which should shift nothing, yet its vacuum step lies 0.26 ± 0.05 V from that of the stack with no layer, for an unknown cause. So the zero of these shifts is unsure by about that much, and those from the blank were mostly more negative than the measured ones.", "threshold_shift_of_all_cells_V": {"mean": -0.601, "standard_error": 0.073, "cells": 128, "mean_from_the_stack_with_no_layer": -0.336}, "r2SCAN": {"vacuum_step_hafnia_less_silica_eV": -2.554, "slab_gap_eV": 2.012, "highest_filled_state_shares": {"O": 0.95, "Si": 0.03, "Hf": 0.0, "Y": 0.02, "Eu": 0.0}, "lowest_empty_state_shares": {"O": 0.21, "Si": 0.0, "Hf": 0.79, "Y": 0.0, "Eu": 0.0}, "threshold_shift_V": 0.879, "largest_force_left_eV_per_angstrom": 0.167, "dopants": {"Eu": {"effective_coordination_number": 6.0, "oxygen_bond_angstrom": 2.392, "share_of_its_oxygens_on_Si": 0.58, "share_of_its_oxygens_on_Hf": 0.5}, "Y": {"effective_coordination_number": 4.99, "oxygen_bond_angstrom": 2.234, "share_of_its_oxygens_on_Si": 0.58, "share_of_its_oxygens_on_Hf": 0.62}}, "Si_O_Si_bridges": 37, "oxygens_on_one_Si": 22, "O_O_bonds": 0}, "structure_from_the_learned_potentials": {"cell_angstrom": [10.5, 10.5, 29.0], "elements": "O O O Si O O O Si Si Si O O O O Si O O O O O O O O O O Si Si O O O Si Si O Si O O Si O O O Si Si Si O Si O O Si O O O O O O O O Si O Si O O Si Si O Si O Si Si O Si O O O Hf O O Hf O O Hf O O O Hf O O Hf Hf Hf O O Hf Hf O O O Hf Hf O O O O O O O Hf O Hf Hf Hf O O O O O O O Hf O O Hf O O Hf O Hf O O O Hf Hf O Hf O O O O O O O O Hf Hf O Y O Eu Y Y Eu O Y O O O O Y O O O Y O O O", "tags": "10011101101011011000001010011010111000100000101001110010001011000011011122122111111212222111221121222212211112121222111122112111111121211222212111111111111111111111", "positions_angstrom": [[5.205, 9.076, 15.88], [8.244, 7.063, 5.061], [1.873, 1.411, 6.88], [6.097, 1.514, 16.023], [0.489, 2.79, 10.458], [2.095, 6.056, 10.022], [1.326, 9.439, 7.149], [7.035, 5.606, 10.982], [9.799, 2.812, 9.407], [7.905, 9.722, 8.356], [7.577, 4.097, 11.532], [9.821, 8.393, 6.339], [7.125, 8.805, 13.765], [4.903, 0.246, 13.187], [4.308, 3.884, 6.269], [4.817, 9.955, 10.503], [5.925, 2.92, 9.85], [9.495, 9.501, 8.686], [7.973, 9.884, 5.145], [5.726, 4.216, 5.546], [7.394, 2.097, 5.413], [3.8, 10.243, 7.374], [10.118, 8.2, 14.583], [7.485, 3.846, 7.462], [7.327, 5.664, 9.372], [7.238, 3.66, 5.85], [0.405, 1.994, 6.629], [2.732, 0.517, 11.785], [7.688, 6.73, 11.861], [1.698, 5.361, 7.616], [2.885, 4.952, 16.599], [2.68, 9.256, 7.997], [3.601, 3.9, 10.444], [3.315, 9.762, 10.869], [0.037, 6.858, 12.364], [7.784, 0.582, 7.475], [1.443, 4.853, 6.085], [3.001, 4.612, 5.575], [8.46, 2.112, 9.969], [8.394, 4.509, 5.071], [8.338, 4.94, 8.32], [3.43, 1.327, 7.27], [1.965, 6.646, 8.555], [0.536, 7.417, 8.612], [6.696, 9.226, 15.267], [4.382, 4.26, 7.873], [9.527, 4.401, 9.279], [0.031, 8.687, 7.742], [7.431, 8.528, 7.318], [2.343, 9.728, 9.537], [4.168, 4.202, 17.285], [7.042, 0.332, 15.45], [0.649, 3.451, 5.992], [0.347, 5.81, 5.282], [7.284, 9.791, 9.805], [4.195, 2.248, 6.182], [9.213, 5.822, 5.597], [9.158, 5.789, 7.224], [7.181, 2.624, 10.832], [9.852, 1.128, 5.749], [3.126, 8.269, 11.542], [4.242, 4.585, 11.787], [8.248, 0.815, 5.922], [3.086, 7.684, 7.936], [8.273, 8.459, 5.902], [10.147, 2.132, 8.025], [3.333, 7.282, 12.778], [4.456, 3.286, 9.207], [3.798, 1.894, 8.742], [0.55, 8.082, 13.234], [4.642, 3.402, 12.794], [3.126, 5.66, 12.434], [9.289, 1.017, 21.663], [5.366, 9.854, 22.364], [8.929, 3.712, 21.361], [4.092, 2.711, 23.562], [5.565, 6.174, 22.051], [7.9, 5.145, 15.014], [9.575, 7.976, 21.24], [9.85, 1.375, 18.636], [1.844, 2.974, 12.691], [8.993, 5.818, 18.012], [3.161, 8.169, 17.727], [2.985, 7.737, 23.308], [0.209, 7.947, 17.786], [1.197, 4.387, 21.869], [5.459, 2.641, 22.021], [7.919, 0.974, 23.2], [0.528, 6.383, 21.851], [4.777, 6.184, 19.775], [7.067, 2.794, 15.936], [6.198, 0.696, 19.379], [2.745, 4.39, 23.171], [3.546, 9.692, 23.757], [9.967, 10.448, 17.082], [7.421, 6.573, 20.958], [0.127, 2.585, 22.128], [2.331, 1.253, 19.985], [6.164, 8.123, 22.853], [7.014, 5.962, 23.549], [3.951, 4.294, 21.526], [6.48, 4.36, 21.644], [3.448, 2.54, 19.112], [8.879, 9.495, 23.162], [1.291, 8.332, 22.399], [0.753, 3.169, 14.415], [2.686, 9.804, 19.64], [3.497, 8.192, 15.524], [8.178, 4.928, 19.87], [8.14, 7.596, 22.723], [5.5, 1.157, 17.53], [9.288, 2.644, 23.681], [4.702, 1.854, 15.261], [1.614, 2.72, 23.734], [1.716, 6.146, 23.612], [1.269, 0.728, 22.193], [0.052, 10.085, 19.62], [3.685, 7.902, 19.631], [0.594, 2.24, 20.109], [8.039, 0.275, 18.897], [10.376, 9.824, 21.6], [4.019, 7.764, 21.65], [3.235, 6.293, 15.889], [3.689, 1.674, 13.373], [6.303, 0.031, 23.939], [4.837, 4.232, 19.194], [5.401, 9.507, 20.096], [7.689, 8.366, 16.241], [2.0, 9.551, 15.963], [1.499, 9.482, 17.915], [8.259, 4.251, 16.799], [8.873, 3.098, 18.549], [8.051, 4.288, 23.047], [1.847, 6.971, 20.012], [6.582, 0.913, 21.635], [10.09, 5.577, 20.222], [1.98, 1.399, 14.788], [6.813, 2.727, 23.53], [9.444, 6.02, 23.059], [3.969, 0.915, 21.686], [4.17, 6.002, 23.57], [0.523, 6.185, 18.616], [2.844, 1.11, 23.332], [1.557, 1.089, 18.021], [0.704, 1.158, 11.848], [9.952, 1.641, 13.731], [0.973, 4.926, 11.44], [8.419, 6.937, 13.859], [8.726, 8.783, 17.986], [8.191, 3.216, 13.736], [2.074, 7.72, 13.8], [0.161, 10.392, 14.951], [10.048, 4.298, 13.246], [5.438, 5.551, 11.286], [5.794, 2.569, 19.975], [1.759, 4.983, 17.762], [6.449, 9.962, 11.813], [0.492, 9.629, 12.74], [6.689, 4.588, 18.48], [9.819, 3.37, 15.913], [3.174, 2.069, 16.786], [2.335, 3.817, 15.587], [7.146, 1.676, 12.127], [4.51, 7.578, 13.793]]}, "structure_after_r2SCAN": {"cell_angstrom": [10.5, 10.5, 29.0], "elements": "O O O Si O O O Si Si Si O O O O Si O O O O O O O O O O Si Si O O O Si Si O Si O O Si O O O Si Si Si O Si O O Si O O O O O O O O Si O Si O O Si Si O Si O Si Si O Si O O O Hf O O Hf O O Hf O O O Hf O O Hf Hf Hf O O Hf Hf O O O Hf Hf O O O O O O O Hf O Hf Hf Hf O O O O O O O Hf O O Hf O O Hf O Hf O O O Hf Hf O Hf O O O O O O O O Hf Hf O Y O Eu Y Y Eu O Y O O O O Y O O O Y O O O", "tags": "10011101101011011000001010011010111000100000101001110010001011000011011122122111111212222111221121222212211112121222111122112111111121211222212111111111111111111111", "positions_angstrom": [[5.398, 8.96, 15.81], [8.244, 7.063, 5.061], [1.873, 1.411, 6.88], [6.296, 1.352, 15.984], [0.416, 2.694, 10.498], [2.149, 6.047, 10.006], [1.326, 9.439, 7.149], [7.09, 5.512, 10.997], [9.762, 2.772, 9.404], [7.905, 9.722, 8.356], [7.611, 3.989, 11.517], [9.821, 8.393, 6.339], [7.341, 8.622, 13.769], [5.054, 0.159, 13.158], [4.308, 3.884, 6.269], [4.849, 9.522, 10.558], [5.903, 2.889, 9.866], [9.495, 9.501, 8.686], [7.973, 9.884, 5.145], [5.726, 4.216, 5.546], [7.394, 2.097, 5.413], [3.8, 10.243, 7.374], [10.258, 8.125, 14.637], [7.485, 3.846, 7.462], [7.332, 5.634, 9.387], [7.238, 3.66, 5.85], [0.405, 1.994, 6.629], [2.888, 0.42, 11.782], [7.801, 6.604, 11.872], [1.698, 5.361, 7.616], [3.264, 4.841, 16.445], [2.68, 9.256, 7.997], [3.607, 3.872, 10.458], [3.33, 9.594, 10.881], [0.126, 6.787, 12.42], [7.784, 0.582, 7.475], [1.443, 4.853, 6.085], [3.001, 4.612, 5.575], [8.407, 2.069, 9.881], [8.394, 4.509, 5.071], [8.338, 4.94, 8.32], [3.43, 1.327, 7.27], [1.965, 6.646, 8.555], [0.536, 7.417, 8.612], [6.916, 9.08, 15.253], [4.382, 4.26, 7.873], [9.528, 4.372, 9.284], [0.031, 8.687, 7.742], [7.431, 8.528, 7.318], [2.362, 9.717, 9.552], [4.426, 3.99, 17.231], [7.257, 0.195, 15.376], [0.649, 3.451, 5.992], [0.347, 5.81, 5.282], [7.294, 9.815, 9.808], [4.195, 2.248, 6.182], [9.213, 5.822, 5.597], [9.158, 5.789, 7.224], [7.17, 2.525, 10.808], [9.852, 1.128, 5.749], [2.895, 8.169, 11.581], [4.311, 4.498, 11.801], [8.248, 0.815, 5.922], [3.086, 7.684, 7.936], [8.273, 8.459, 5.902], [10.147, 2.132, 8.025], [3.364, 7.185, 12.748], [4.456, 3.282, 9.198], [3.798, 1.894, 8.742], [0.697, 7.986, 13.296], [4.742, 3.297, 12.774], [3.197, 5.558, 12.448], [9.573, 0.803, 21.578], [5.65, 9.64, 22.279], [9.228, 3.502, 21.303], [4.376, 2.497, 23.477], [5.849, 5.96, 21.966], [8.114, 4.994, 15.042], [9.859, 7.775, 21.151], [10.112, 1.198, 18.614], [1.966, 2.819, 12.653], [9.272, 5.606, 17.964], [3.343, 7.913, 17.65], [3.269, 7.523, 23.223], [0.446, 7.787, 17.792], [1.481, 4.173, 21.784], [5.743, 2.427, 21.936], [8.203, 0.76, 23.114], [0.812, 6.169, 21.766], [5.03, 5.967, 19.695], [7.273, 2.634, 15.91], [6.467, 0.491, 19.329], [3.029, 4.176, 23.086], [3.83, 9.478, 23.672], [10.212, 10.283, 17.077], [7.708, 6.356, 20.904], [0.411, 2.371, 22.043], [2.602, 1.028, 19.903], [6.448, 7.908, 22.768], [7.298, 5.748, 23.464], [4.235, 4.08, 21.441], [6.764, 4.146, 21.559], [3.696, 2.349, 19.062], [9.163, 9.281, 23.077], [1.575, 8.118, 22.314], [0.93, 3.077, 14.386], [3.003, 9.598, 19.529], [3.727, 8.052, 15.459], [8.494, 4.699, 19.789], [8.424, 7.382, 22.638], [5.769, 0.966, 17.499], [9.572, 2.43, 23.596], [4.894, 1.704, 15.238], [1.898, 2.506, 23.648], [2.0, 5.931, 23.527], [1.553, 0.514, 22.108], [0.378, 9.914, 19.572], [3.919, 7.658, 19.546], [0.877, 2.042, 20.051], [8.324, 0.103, 18.907], [10.66, 9.61, 21.515], [4.303, 7.55, 21.565], [3.839, 6.116, 15.745], [3.829, 1.558, 13.354], [6.587, -0.183, 23.854], [5.102, 4.016, 19.122], [5.703, 9.297, 20.045], [7.842, 8.241, 16.302], [2.25, 9.421, 15.918], [1.76, 9.294, 17.845], [8.481, 4.075, 16.757], [9.125, 2.917, 18.56], [8.335, 4.074, 22.962], [2.106, 6.757, 19.957], [6.866, 0.699, 21.55], [10.389, 5.355, 20.15], [2.158, 1.31, 14.801], [7.097, 2.512, 23.444], [9.728, 5.806, 22.974], [4.253, 0.701, 21.6], [4.454, 5.788, 23.485], [0.776, 6.014, 18.532], [3.128, 0.896, 23.247], [1.81, 0.897, 17.98], [0.845, 1.032, 11.792], [10.139, 1.537, 13.684], [1.029, 4.822, 11.38], [8.645, 6.745, 13.821], [8.964, 8.619, 17.98], [8.312, 3.009, 13.693], [2.18, 7.507, 13.9], [0.363, 10.32, 14.953], [10.193, 4.225, 13.308], [5.496, 5.474, 11.309], [6.047, 2.354, 19.905], [2.102, 5.03, 17.562], [6.513, 9.742, 11.818], [0.702, 9.536, 12.808], [6.959, 4.399, 18.435], [10.062, 3.161, 15.943], [3.351, 1.949, 16.73], [2.593, 3.742, 15.46], [7.197, 1.549, 12.083], [4.622, 7.614, 13.61]]}, "run_times": ["melt and quench of 2 cells with the learned potential PET-MAD, 64 runs (164 atoms): 2,312 to 5,777 s each on 4 vCPUs (AMD EPYC, Intel Xeon).", "r²SCAN relaxation in VASP, 128 runs (164 atoms): 1,114 to 4,416 s each on 16 vCPUs (AMD EPYC, Intel Xeon).", "HSE06 single point in VASP, 4 runs (164 atoms): 1,417 to 2,151 s each on 16 vCPUs (AMD EPYC)."]}